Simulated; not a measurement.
{"formula": "Mn2FeTi3(PO4)6", "space_group": "R3", "property": "band gap and magnetic moments under pressure", "method": {"name": "r²SCAN+U (U = 1.7 eV on Mn, 2.5 eV on Fe and 1.4 eV on Ti), from cells of slightly less and more volume with the shape and atoms relaxed, at 0 K", "program": "dft", "known_error": "In our tests of r²SCAN on nine mostly stiff crystals without moments, the gap's dE/d ln V was on average 1.0 eV from the measured one and its dE/dP 7 meV per GPa, though a soft crystal's error per GPa can be many times that, and those tests say nothing of a magnet's slopes."}, "notes": ["The remaining notes are on the crystal's structure and ground state.", "In our tests on oxides, the gap in r²SCAN with a U missed measured ones by 0.5 eV on average, and was about as often too wide as too narrow.", "r²SCAN+U can choose the wrong magnetic order, or give one to a crystal that really has none."], "caution": "Some of these results are doubtful; see the notes after them.", "structure": {"cell": {"a": 8.612, "c": 20.881}, "sites": [["Mn", "3a", 0, 0, 0.0012], ["Mn", "3a", 0, 0, 0.4967], ["Fe", "3a", 0, 0, 0.1398], ["Ti", "3a", 0, 0, 0.3481], ["Ti", "3a", 0, 0, 0.6421], ["Ti", "3a", 0, 0, 0.8529], ["P", "9b", 0.0372, 0.3693, 0.9105], ["P", "9b", 0.0455, 0.6734, 0.4127], ["O", "9b", 0.0008, 0.1885, 0.3033], ["O", "9b", -0.0068, 0.807, 0.8069], ["O", "9b", 0.0079, 0.2136, 0.1824], ["O", "9b", 0.0245, 0.1842, 0.9185], ["O", "9b", 0.0216, 0.8393, 0.4177], ["O", "9b", 0.1647, 0.6961, 0.3548], ["O", "9b", 0.1631, 0.6974, 0.7365], ["O", "9b", 0.1596, 0.4914, 0.245]], "relaxed_in": "r²SCAN+U (U = 1.7 eV on Mn, 2.5 eV on Fe and 1.4 eV on Ti)", "starting_structure": "a calculated one from the Materials Project"}, "values": {"gap_slope_with_pressure_meV_per_GPa": null, "gap_slope_with_log_volume_eV": null, "least_direct_gap_slope_with_log_volume_eV": null, "log_moment_slope_with_log_volume": 0.02, "hydrostatic_bulk_modulus_GPa": 127}, "ground_state": {"method": "r²SCAN+U", "program": "dft", "energy_above_hull_meV_per_atom": 13, "band_gap_eV": 0.59, "magnetic_order": "ferromagnetic", "kind_of_order_is_decided_in_this_method": false}, "notes_on_the_results": {"notes": ["With 2% less and more volume (steps of 0.02 in ln V), and the shape and atoms relaxed, in the same magnetic order, the pressure changes by +2.58 and −2.50 GPa, which is a bulk modulus of 127 GPa. Each 1% of volume changes a by 0.30% and c by 0.40%.", "The r²SCAN+U gap changes by +19 meV when squeezed and by +7 meV when stretched. Those make no single slope. The squeezed side alone gives a dE/d ln V of −0.95 eV and the stretched side 0.34, and neither counts as a result.", "The least direct gap changes by +17 meV when squeezed and by +7 meV when stretched. Those make no single slope. The squeezed side alone gives a dE/d ln V of −0.86 eV and the stretched side 0.34, and neither counts as a result.", "The integral of the spin density's size, which is 0.39 μB per atom, changes by −0.07% when squeezed and by +0.02% when stretched, so d ln m/d ln V is 0.02. The net moment doesn't change.", "The remaining notes are on the crystal's structure and ground state.", "The magnetic order is undecided, since the lowest states are too close to rank with confidence."]}, "run_times": {"this_property": ["r²SCAN+U relaxation in a fixed cell, 7 runs (36 atoms, 98 k-points, spin-polarised): from 53 s (2 steps) to 2.3 min (7 steps) on 16 vCPUs (AMD EPYC), summing to 12 min.", "r²SCAN+U single point with band energies, 3 runs (36 atoms, 98 k-points, spin-polarised): from 54 s (bands at 32 k-points) to 71 s (bands at 31 k-points) on 16 vCPUs (AMD EPYC), summing to 3.1 min.", "Together these used 4.0 vCPU-hours."]}}